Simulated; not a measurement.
{"formula": "In2Se", "space_group": "C2/m", "property": "band gap", "method": {"name": "HSE06, without phonons or spin–orbit coupling, but for the values that name the coupling", "program": "dft", "known_error": "In our tests HSE06 closed several narrow gaps, of up to 0.3 eV, and an optical one of 0.75 eV. A zero can also be false where the real crystal has a lower symmetry."}, "notes": ["The calculation keeps the crystal's symmetry, so it could miss a gap that needs orbitals or charges to order, or atoms to pair."], "caution": "The crystal's structure or ground state is in some doubt; see the notes after the results.", "structure": {"cell": {"a": 12.519, "b": 4.053, "c": 7.802, "beta": 125.76}, "sites": [["In", "4i", 0.0796, 0, 0.4071], ["In", "4i", 0.2318, 0, 0.2142], ["Se", "4i", 0.4083, 0, 0.1119]], "relaxed_in": "r²SCAN+rVV10", "starting_structure": "a calculated one from the Alexandria database"}, "values": {"band_gap_eV": 0.0, "band_gap_with_spin_orbit_eV": 0.0}, "ground_state": {"method": "r²SCAN+rVV10", "program": "dft", "energy_above_hull_meV_per_atom": 55, "band_gap_eV": 0.0, "magnetic_order": "none"}, "notes_on_the_results": {"notes": ["When HSE06 is made self-consistent with spin–orbit coupling, there is still no gap.", "The remaining notes are on the crystal's structure and ground state.", "Another structure of this formula, one from Alexandria in space group P-3m1, lies 7 meV per atom below the crystal."]}, "run_times": {"this_property": ["HSE06 single point with band energies (6 atoms, 108 k-points, bands at 11 k-points): 22 s on 16 vCPUs (AMD EPYC).", "r²SCAN+SOC single point with band energies (6 atoms, 192 k-points, with a search for the band edges over many further k-points): 28 s on 16 vCPUs (AMD EPYC).", "HSE06+SOC single point with band energies (6 atoms, 108 k-points, bands at 3 k-points): 2.6 min on 16 vCPUs (AMD EPYC).", "r²SCAN single point, 2 runs (6 atoms): 6 s (60 k-points) and 23 s (576 k-points) on 4 vCPUs (AMD EPYC).", "r²SCAN single point with band energies (6 atoms, 288 k-points, bands at 418 k-points): 8 s on 16 vCPUs (AMD EPYC).", "Together these used 60 vCPU-minutes."]}}